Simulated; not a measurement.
{"formula": "Sc5Zn2Sb", "space_group": "I4/mcm", "property": "electric field gradients and quadrupole couplings", "method": {"name": "r²SCAN", "program": "dft", "known_error": "In our tests on 74 crystals, 83 quadrupole couplings of various elements lay typically 10% from the measured ones, and within 25% four times in five, though small ones can be far off."}, "notes": ["The gradients are for atoms at rest. Vzz is the tensor's principal value of largest size. A coupling is the size of eQVzz/h, for the isotope's tabulated quadrupole moment Q (Stone, IAEA, INDC(NDS)-0833, 2021). A site's number counts its element's sites in the structure's order.", "Spin–orbit coupling is left out, which can move the gradients at and beside Sb. In our tests it moved some heavy elements' by next to nothing, and Bi's in Bi₂Se₃ by over half."], "caution": "Some of these results are doubtful; see the notes after them.", "values": {"sites": {"Sc1": {"Vzz_1e21_V_per_m2": 4.51, "asymmetry": 0.0, "isotope": "45Sc", "quadrupole_coupling_size_MHz": 24.0, "highest_NQR_line_MHz": 5.15}, "Sc2": {"Vzz_1e21_V_per_m2": -1.19, "asymmetry": 0.84, "isotope": "45Sc", "quadrupole_coupling_size_MHz": 6.35, "highest_NQR_line_MHz": 1.26}, "Zn": {"Vzz_1e21_V_per_m2": -4.36, "asymmetry": 0.59, "isotope": "67Zn", "quadrupole_coupling_size_MHz": 12.9, "highest_NQR_line_MHz": 3.64}, "Sb": {"Vzz_1e21_V_per_m2": -4.97, "asymmetry": 0.0, "Vzz_axis": "along c (towards a neighbouring Sc)", "isotope": "121Sb", "quadrupole_coupling_size_MHz": 65.2, "highest_NQR_line_MHz": 19.6}}}, "structure": {"cell": {"a": 7.499, "c": 12.048}, "sites": [["Sc", "4c", 0, 0, 0], ["Sc", "16l", 0.1556, 0.6556, 0.1449], ["Zn", "8h", 0.3644, 0.8644, 0], ["Sb", "4a", 0, 0, 0.25]], "relaxed_in": "r²SCAN", "starting_structure": "a calculated one from the Alexandria database"}, "ground_state": {"method": "r²SCAN", "program": "dft", "energy_above_hull_meV_per_atom": 15, "magnetic_order": "none"}, "notes_on_the_results": {"notes": ["By Löwdin's projections, Sb's p orbital along the axis of Vzz holds 1.39 electrons, and the two across it 1.38 each on average. These counts move charge from anions to cations, so they compare only between sites with like neighbours, and to about 0.03 electron. In our tests an imbalance of under 0.2 electron followed the gradient poorly.", "At Sc1, Sc2 and Zn, a coarser mesh of k-points may change the gradient by up to a quarter, or by 0.04 × 10²¹ V/m² where it is small.", "Where the asymmetry is near 1, Vzz's sign and axis say little."]}, "run_times": {"this_property": ["r²SCAN single point with electric field gradients (16 atoms, 600 k-points): 15 s on 16 vCPUs (AMD EPYC).", "r²SCAN single point with electric field gradients (16 atoms, 256 k-points): 34 s on 4 vCPUs (Intel Xeon).", "r²SCAN single point (16 atoms, 256 k-points): 37 s on 4 vCPUs (AMD EPYC).", "Together these used 8.7 vCPU-minutes."]}}